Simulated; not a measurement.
{"series": "RhO(hfac)* (hfac is hexafluoroacetylacetonate, C5HO2F6), on the clean faces of conductors", "what_changes": "the face", "about": "These values are gathered from the members' own records, and the series may have further members that aren't given here. A pair of members is compared in the methods that have both. The methods disagree on it if two put it in opposite orders, each by more than any stated margin, and it's otherwise too close to tell if one is within that margin. Signs are counted likewise. A percentage is null where the mean size is within the margin. Agreement between methods doesn't show that they're right.", "quantities": [{"quantity": "the energy of Rh(solid) + 3 H2O(g) + 5 CH4(g) + 6 HF(g) → RhO(hfac)* + 15.5 H2(g), in eV", "methods_and_checks": ["Plane-wave PAW DFT. rev-vdW-DF2 made the structures and vibrations, from starts that learned potentials proposed, and r²SCAN+rVV10, optB88-vdW and RPBE are single points on those structures. optB88-vdW is close kin to rev-vdW-DF2, so their agreement shows little, and RPBE has no dispersion, so it binds large fragments too weakly. A star marks what is adsorbed. Each fragment is alone in its cell on a clean face, where a film that grows is crowded and rough. Energies are electronic, with no zero-point energy unless they say so. Against 9 binding energies of H, O and small molecules on Ru, Rh and Ir, derived from measurements, the mean absolute error was 0.33 eV (29% of the mean size) in rev-vdW-DF2, 0.49 (43%) in r²SCAN+rVV10, 0.33 (29%) in optB88-vdW and 0.29 (25%) in RPBE. In rev-vdW-DF2, all of them were too strong. RPBE's error is mostly that of NH₃ and two alkanes, which it binds too weakly or not at all. In rev-vdW-DF2, 7 differences between them of over 0.2 eV (0.61 on average) were 25% off, and 100% had the right sign. So rev-vdW-DF2 missed our pass mark (0.2 eV and 25%, with differences under 50% off and 85% right in sign). Trends between faces are barely tested. No measured case had a halogen, a precursor or a large ligand, or was on Mo or a compound. In all 26 whole reactions that were checked against tabulated enthalpies (of metal halides, carbonyls and RuO₄), all four methods put the way from the gaseous precursor to the film too far uphill, by a mean 1.6 to 1.9 eV a molecule (47% to 57% of the mean size). Their spread doesn't show this error, and how it's shared among the steps is unknown."], "members": [{"member": "Rh(100)", "rev-vdW-DF2": 8.83, "r²SCAN+rVV10": 8.92, "optB88-vdW": 8.42, "RPBE": 12.7}, {"member": "Rh(111)", "rev-vdW-DF2": 9.75, "r²SCAN+rVV10": 10.05, "optB88-vdW": 9.28, "RPBE": 13.43}, {"member": "Rh(211)", "rev-vdW-DF2": 8.45, "r²SCAN+rVV10": 8.68, "optB88-vdW": 8.07, "RPBE": 12.21}], "agreement": {"margin": 0.05, "all methods but RPBE": {"on_each_member's_sign": {"agree": 3, "disagree": 0}, "on_each_pair's_order": {"agree": 3, "disagree": 0}}, "all methods": {"on_each_member's_sign": {"agree": 3, "disagree": 0}, "on_each_pair's_order": {"agree": 3, "disagree": 0}}, "r²SCAN+rVV10 against rev-vdW-DF2": {"on_each_member's_sign": {"agree": 3, "disagree": 0}, "on_each_pair's_order": {"agree": 3, "disagree": 0}, "mean_difference": 0.207, "mean_absolute_difference_as_percent_of_the_mean_size": 2.3, "mean_absolute_difference_in_changes_between_members_as_percent_of_their_mean_size": 16.2}, "optB88-vdW against rev-vdW-DF2": {"on_each_member's_sign": {"agree": 3, "disagree": 0}, "on_each_pair's_order": {"agree": 3, "disagree": 0}, "mean_difference": -0.42, "mean_absolute_difference_as_percent_of_the_mean_size": 4.7, "mean_absolute_difference_in_changes_between_members_as_percent_of_their_mean_size": 6.9}, "RPBE against rev-vdW-DF2": {"on_each_member's_sign": {"agree": 3, "disagree": 0}, "on_each_pair's_order": {"agree": 3, "disagree": 0}, "mean_difference": 3.77, "mean_absolute_difference_as_percent_of_the_mean_size": 41.8, "mean_absolute_difference_in_changes_between_members_as_percent_of_their_mean_size": 14.6}}}]}